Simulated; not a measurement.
{"material": "amorphous Ti₀.₆Hf₀.₄O₁.₄₅N₀.₃₆ on 4H-SiC", "family": "amorphous insulators on GaN and silicon carbide", "design": {"channel": "4H-SiC", "host": "Ti", "guest": "Hf", "share": 0.4, "nitrogen": 0.2}, "what": "one periodic stack of partly crystallised Ti₀.₆Hf₀.₄O₁.₄₅N₀.₃₆ and 4H-SiC(0001), with two interfaces", "formula": "Hf14Ti21C120H24N14O61Si120", "method": "Quenched from the melt with the learned potential PET-MAD, and partly relaxed in r²SCAN with the channel's inner planes held. The barriers use this stack's line-up, HSE06 edges for the channel, and dielectric-dependent PBE0 edges for the vibrating glass. The channel is two mirrored halves, whose backs are capped with hydrogen and face each other across a gap.", "check_against_measurements": {"summary": "Barriers for holes were compared with 18 photoemission values from three groups, mostly of simple oxides on GaN. A change of insulator within one group's values was 0.63 eV off, against 1.03 eV for predicting no change, but among the metal oxides alone it was hardly better than predicting no change. Barriers for electrons failed the same check (1.6 eV off, no better than no change), and oxynitrides, the interface's own dipole and the other properties are unchecked.", "properties": {"barrier for holes": {"bar": "missed, with an error in a change of 0.63 eV, where 0.5 was allowed and predicting no change gives 1.03", "least_change_taken_as_resolved": "0.65 eV"}}, "failed": {"barrier for electrons": "an error in a change of 1.63 eV, against a bar of 0.50 and 1.60 for predicting no change"}}, "known_limit": "Against 12 measured cases on GaN and SiC, ten of this method's conduction edges were within about 0.8 eV, as often high as low. MgO's was about 3 eV too low, and that of an oxide of Al and Ti 1.5 eV too high. So a change in the barrier for electrons between insulators was no better than predicting none.", "caveats": ["By our own rule, a cell is partly crystallised if its cations' strongest Bragg peak is over half a perfect crystal's. Glassy ones have 0.15 to 0.4 of it, and some lie between.", "The hybrid's gaps of these glasses can miss those of real films by about 2 eV either way. Silica's is 9.9 eV against a measured 8.9 (Afanas'ev and Stesmans, 2000), and MgO's barriers on GaN are 2.3 eV for holes and 0.1 for electrons, against a measured 1.2 and 2.8 (Supardan and colleagues, 2019)."], "quench_ps": 13.8, "partly_crystallised": true, "strongest_bragg_peak_of_the_cations": 0.53, "barriers_ev": {"electrons": -0.757, "holes": 1.206}, "r2scan_gap_at_one_k_point_ev": 1.438, "largest_force_left_ev_angstrom": 0.056, "structure_from_learned_potential": {"lattice_angstrom": [[9.228, 5.328, 0.0], [-9.228, 5.328, 0.0], [0.0, 0.0, 45.362]], "sites_fractional": [["Si", 0.996, 0.4997, 0.6042], ["Si", 0.1661, 0.8344, 0.604], ["Si", 0.9991, 0.9986, 0.6055], ["Si", 0.1663, 0.3331, 0.6034], ["Si", 0.3309, 0.6668, 0.6035], ["Si", 0.3339, 0.1688, 0.6043], ["Si", 0.4991, 0.5027, 0.6033], ["Si", 0.6657, 0.8353, 0.6048], ["Si", 0.5017, 0.0038, 0.6042], ["Si", 0.6662, 0.3334, 0.6045], ["Si", 0.8303, 0.668, 0.6043], ["Si", 0.8313, 0.1675, 0.6036], ["C", 0.1641, 0.6666, 0.5905], ["C", 0.3344, 0.0025, 0.5906], ["C", 0.1662, 0.1658, 0.5906], ["C", 0.3313, 0.5003, 0.5898], ["C", 0.4992, 0.8352, 0.5908], ["C", 0.5, 0.3345, 0.5906], ["C", 0.6647, 0.6691, 0.5901], ["C", 0.8334, 0.0006, 0.5906], ["C", 0.6662, 0.1683, 0.5895], ["C", 0.8305, 0.501, 0.5905], ["C", 0.9989, 0.8335, 0.5903], ["C", 0.9998, 0.334, 0.5903], ["Si", 0.1658, 0.6665, 0.5488], ["Si", 0.3337, 0.0007, 0.5488], ["Si", 0.1664, 0.1661, 0.5488], ["Si", 0.3328, 0.4999, 0.5484], ["Si", 0.5002, 0.8339, 0.5489], ["Si", 0.5001, 0.3333, 0.5488], ["Si", 0.6665, 0.6674, 0.5487], ["Si", 0.8334, 0.9998, 0.549], ["Si", 0.6665, 0.1669, 0.5484], ["Si", 0.8327, 0.5001, 0.5488], ["Si", 0.9996, 0.8334, 0.5489], ["Si", 1.0, 0.3334, 0.5487], ["C", 0.1667, 0.5, 0.5349], ["C", 0.3333, 0.8333, 0.5349], ["C", 0.1667, 1.0, 0.5349], ["C", 0.3333, 0.3333, 0.5349], ["C", 0.5, 0.6667, 0.5349], ["C", 0.5, 0.1667, 0.5349], ["C", 0.6667, 0.5, 0.5349], ["C", 0.8333, 0.8333, 0.5349], ["C", 0.6667, 1.0, 0.5349], ["C", 0.8333, 0.3333, 0.5349], ["C", 0.0, 0.6667, 0.5349], ["C", 0.0, 0.1667, 0.5349], ["Si", 0.1667, 0.5, 0.4931], ["Si", 0.3333, 0.8333, 0.4931], ["Si", 0.1667, 1.0, 0.4931], ["Si", 0.3333, 0.3333, 0.4931], ["Si", 0.5, 0.6667, 0.4931], ["Si", 0.5, 0.1667, 0.4931], ["Si", 0.6667, 0.5, 0.4931], ["Si", 0.8333, 0.8333, 0.4931], ["Si", 0.6667, 1.0, 0.4931], ["Si", 0.8333, 0.3333, 0.4931], ["Si", 0.0, 0.6667, 0.4931], ["Si", 0.0, 0.1667, 0.4931], ["C", 0.1667, 0.6667, 0.4792], ["C", 0.3333, 0.0, 0.4792], ["C", 0.1667, 0.1667, 0.4792], ["C", 0.3333, 0.5, 0.4792], ["C", 0.5, 0.8333, 0.4792], ["C", 0.5, 0.3333, 0.4792], ["C", 0.6667, 0.6667, 0.4792], ["C", 0.8333, 0.0, 0.4792], ["C", 0.6667, 0.1667, 0.4792], ["C", 0.8333, 0.5, 0.4792], ["C", 0.0, 0.8333, 0.4792], ["C", 0.0, 0.3333, 0.4792], ["Si", 0.1667, 0.6667, 0.4376], ["Si", 0.3333, 0.0, 0.4376], ["Si", 0.1667, 0.1667, 0.4376], ["Si", 0.3333, 0.5, 0.4376], ["Si", 0.5, 0.8333, 0.4376], ["Si", 0.5, 0.3333, 0.4376], ["Si", 0.6667, 0.6667, 0.4376], ["Si", 0.8333, 0.0, 0.4376], ["Si", 0.6667, 0.1667, 0.4376], ["Si", 0.8333, 0.5, 0.4376], ["Si", 0.0, 0.8333, 0.4376], ["Si", 0.0, 0.3333, 0.4376], ["C", 1.0, 0.5, 0.4238], ["C", 0.1667, 0.8333, 0.4238], ["C", 0.0, 0.0, 0.4238], ["C", 0.1667, 0.3333, 0.4238], ["C", 0.3333, 0.6667, 0.4238], ["C", 0.3333, 0.1667, 0.4238], ["C", 0.5, 0.5, 0.4238], ["C", 0.6667, 0.8333, 0.4238], ["C", 0.5, 1.0, 0.4238], ["C", 0.6667, 0.3333, 0.4238], ["C", 0.8333, 0.6667, 0.4238], ["C", 0.8333, 0.1667, 0.4238], ["Si", 1.0, 0.5, 0.3821], ["Si", 0.1667, 0.8333, 0.3821], ["Si", 0.0, 0.0, 0.3821], ["Si", 0.1667, 0.3333, 0.3821], ["Si", 0.3333, 0.6667, 0.3821], ["Si", 0.3333, 0.1667, 0.3821], ["Si", 0.5, 0.5, 0.3821], ["Si", 0.6667, 0.8333, 0.3821], ["Si", 0.5, 1.0, 0.3821], ["Si", 0.6667, 0.3333, 0.3821], ["Si", 0.8333, 0.6667, 0.3821], ["Si", 0.8333, 0.1667, 0.3821], ["C", 0.1667, 0.6667, 0.3682], ["C", 0.3333, 0.0, 0.3682], ["C", 0.1667, 0.1667, 0.3682], ["C", 0.3333, 0.5, 0.3682], ["C", 0.5, 0.8333, 0.3682], ["C", 0.5, 0.3333, 0.3682], ["C", 0.6667, 0.6667, 0.3682], ["C", 0.8333, 0.0, 0.3682], ["C", 0.6667, 0.1667, 0.3682], ["C", 0.8333, 0.5, 0.3682], ["C", 0.0, 0.8333, 0.3682], ["C", 0.0, 0.3333, 0.3682], ["H", 0.1667, 0.6667, 0.3446], ["H", 0.3333, 0.0, 0.3446], ["H", 0.1667, 0.1667, 0.3446], ["H", 0.3333, 0.5, 0.3446], ["H", 0.5, 0.8333, 0.3446], ["H", 0.5, 0.3333, 0.3446], ["H", 0.6667, 0.6667, 0.3446], ["H", 0.8333, 0.0, 0.3446], ["H", 0.6667, 0.1667, 0.3446], ["H", 0.8333, 0.5, 0.3446], ["H", 0.0, 0.8333, 0.3446], ["H", 0.0, 0.3333, 0.3446], ["Si", 0.0028, 0.5038, 0.9996], ["Si", 0.1719, 0.8381, 1.0], ["Si", 0.0022, 0.007, 0.9999], ["Si", 0.1679, 0.3378, 0.0006], ["Si", 0.3339, 0.6704, 0.0002], ["Si", 0.336, 0.1705, 0.9997], ["Si", 0.5024, 0.5042, 0.0013], ["Si", 0.6681, 0.8403, 0.9991], ["Si", 0.5014, 0.0028, 0.9996], ["Si", 0.6665, 0.3355, 0.0009], ["Si", 0.8339, 0.6695, 0.9994], ["Si", 0.8362, 0.1688, 0.0], ["C", 0.1672, 0.6702, 0.014], ["C", 0.3361, 0.0038, 0.014], ["C", 0.1689, 0.1713, 0.0139], ["C", 0.3337, 0.5035, 0.0141], ["C", 0.5005, 0.8361, 0.0137], ["C", 0.5011, 0.3363, 0.0147], ["C", 0.6692, 0.6727, 0.0133], ["C", 0.8355, 0.0031, 0.0141], ["C", 0.669, 0.1684, 0.0136], ["C", 0.8352, 0.5029, 0.0131], ["C", 0.0028, 0.8379, 0.0125], ["C", 0.0009, 0.3361, 0.0137], ["Si", 0.1668, 0.6675, 0.0555], ["Si", 0.334, 0.0005, 0.0554], ["Si", 0.1671, 0.1675, 0.0555], ["Si", 0.3332, 0.5005, 0.0556], ["Si", 0.5001, 0.8338, 0.0553], ["Si", 0.5, 0.3335, 0.0558], ["Si", 0.6673, 0.6681, 0.0552], ["Si", 0.8337, 0.0004, 0.0555], ["Si", 0.6669, 0.1666, 0.0554], ["Si", 0.8337, 0.5006, 0.0552], ["Si", 0.0005, 0.8342, 0.055], ["Si", 0.0, 0.3336, 0.0555], ["C", 0.1667, 0.5, 0.0693], ["C", 0.3333, 0.8333, 0.0693], ["C", 0.1667, 1.0, 0.0693], ["C", 0.3333, 0.3333, 0.0693], ["C", 0.5, 0.6667, 0.0693], ["C", 0.5, 0.1667, 0.0693], ["C", 0.6667, 0.5, 0.0693], ["C", 0.8333, 0.8333, 0.0693], ["C", 0.6667, 1.0, 0.0693], ["C", 0.8333, 0.3333, 0.0693], ["C", 0.0, 0.6667, 0.0693], ["C", 0.0, 0.1667, 0.0693], ["Si", 0.1667, 0.5, 0.111], ["Si", 0.3333, 0.8333, 0.111], ["Si", 0.1667, 1.0, 0.111], ["Si", 0.3333, 0.3333, 0.111], ["Si", 0.5, 0.6667, 0.111], ["Si", 0.5, 0.1667, 0.111], ["Si", 0.6667, 0.5, 0.111], ["Si", 0.8333, 0.8333, 0.111], ["Si", 0.6667, 1.0, 0.111], ["Si", 0.8333, 0.3333, 0.111], ["Si", 0.0, 0.6667, 0.111], ["Si", 0.0, 0.1667, 0.111], ["C", 0.1667, 0.6667, 0.1249], ["C", 0.3333, 0.0, 0.1249], ["C", 0.1667, 0.1667, 0.1249], ["C", 0.3333, 0.5, 0.1249], ["C", 0.5, 0.8333, 0.1249], ["C", 0.5, 0.3333, 0.1249], ["C", 0.6667, 0.6667, 0.1249], ["C", 0.8333, 0.0, 0.1249], ["C", 0.6667, 0.1667, 0.1249], ["C", 0.8333, 0.5, 0.1249], ["C", 0.0, 0.8333, 0.1249], ["C", 0.0, 0.3333, 0.1249], ["Si", 0.1667, 0.6667, 0.1665], ["Si", 0.3333, 0.0, 0.1665], ["Si", 0.1667, 0.1667, 0.1665], ["Si", 0.3333, 0.5, 0.1665], ["Si", 0.5, 0.8333, 0.1665], ["Si", 0.5, 0.3333, 0.1665], ["Si", 0.6667, 0.6667, 0.1665], ["Si", 0.8333, 0.0, 0.1665], ["Si", 0.6667, 0.1667, 0.1665], ["Si", 0.8333, 0.5, 0.1665], ["Si", 0.0, 0.8333, 0.1665], ["Si", 0.0, 0.3333, 0.1665], ["C", 1.0, 0.5, 0.1803], ["C", 0.1667, 0.8333, 0.1803], ["C", 0.0, 0.0, 0.1803], ["C", 0.1667, 0.3333, 0.1803], ["C", 0.3333, 0.6667, 0.1803], ["C", 0.3333, 0.1667, 0.1803], ["C", 0.5, 0.5, 0.1803], ["C", 0.6667, 0.8333, 0.1803], ["C", 0.5, 1.0, 0.1803], ["C", 0.6667, 0.3333, 0.1803], ["C", 0.8333, 0.6667, 0.1803], ["C", 0.8333, 0.1667, 0.1803], ["Si", 1.0, 0.5, 0.222], ["Si", 0.1667, 0.8333, 0.222], ["Si", 0.0, 0.0, 0.222], ["Si", 0.1667, 0.3333, 0.222], ["Si", 0.3333, 0.6667, 0.222], ["Si", 0.3333, 0.1667, 0.222], ["Si", 0.5, 0.5, 0.222], ["Si", 0.6667, 0.8333, 0.222], ["Si", 0.5, 1.0, 0.222], ["Si", 0.6667, 0.3333, 0.222], ["Si", 0.8333, 0.6667, 0.222], ["Si", 0.8333, 0.1667, 0.222], ["C", 0.1667, 0.6667, 0.2359], ["C", 0.3333, 0.0, 0.2359], ["C", 0.1667, 0.1667, 0.2359], ["C", 0.3333, 0.5, 0.2359], ["C", 0.5, 0.8333, 0.2359], ["C", 0.5, 0.3333, 0.2359], ["C", 0.6667, 0.6667, 0.2359], ["C", 0.8333, 0.0, 0.2359], ["C", 0.6667, 0.1667, 0.2359], ["C", 0.8333, 0.5, 0.2359], ["C", 0.0, 0.8333, 0.2359], ["C", 0.0, 0.3333, 0.2359], ["H", 0.1667, 0.6667, 0.2595], ["H", 0.3333, 0.0, 0.2595], ["H", 0.1667, 0.1667, 0.2595], ["H", 0.3333, 0.5, 0.2595], ["H", 0.5, 0.8333, 0.2595], ["H", 0.5, 0.3333, 0.2595], ["H", 0.6667, 0.6667, 0.2595], ["H", 0.8333, 0.0, 0.2595], ["H", 0.6667, 0.1667, 0.2595], ["H", 0.8333, 0.5, 0.2595], ["H", 0.0, 0.8333, 0.2595], ["H", 0.0, 0.3333, 0.2595], ["Ti", 0.1626, 0.2059, 0.824], ["O", 0.567, 0.7433, 0.7845], ["O", 0.6646, 0.3214, 0.6407], ["O", 0.4991, 0.86, 0.6913], ["Ti", 0.9879, 0.1696, 0.9341], ["O", 0.4877, 0.4998, 0.639], ["O", 0.8127, 0.7353, 0.7658], ["O", 0.4203, 0.501, 0.8088], ["Ti", 0.8249, 0.6614, 0.9237], ["Ti", 0.6678, 0.0174, 0.6661], ["Ti", 0.5252, 0.1838, 0.9404], ["O", 0.1729, 0.5742, 0.7904], ["O", 0.3068, 0.2251, 0.7975], ["Hf", 0.4178, 0.1326, 0.7711], ["Hf", 0.3211, 0.6718, 0.6813], ["O", 0.0101, 0.6365, 0.7477], ["N", 0.3463, 0.751, 0.7483], ["O", 0.9858, 0.8264, 0.9143], ["Ti", 0.8457, 0.3574, 0.6674], ["O", 0.8148, 0.854, 0.8193], ["O", 0.6715, 0.9068, 0.7381], ["O", 0.6709, 0.8675, 0.9638], ["O", 0.5045, 0.5528, 0.7442], ["O", 0.5549, 0.2403, 0.8043], ["Hf", 0.8202, 0.8119, 0.6699], ["O", 0.828, 0.5007, 0.9101], ["O", 0.8865, 0.288, 0.7516], ["O", 0.5089, 0.8423, 0.9149], ["O", 0.0036, 0.3405, 0.9159], ["N", 0.5026, 0.0061, 0.961], ["O", 0.8311, 0.6668, 0.9636], ["O", 0.1816, 0.3807, 0.7579], ["Ti", 0.8273, 0.3351, 0.901], ["O", 0.0123, 0.7246, 0.7994], ["N", 0.317, 0.6734, 0.9624], ["N", 0.686, 0.5175, 0.8193], ["O", 0.5164, 0.0184, 0.6407], ["N", 0.5651, 0.1042, 0.7469], ["O", 0.8166, 0.3331, 0.8609], ["Ti", 0.4574, 0.3521, 0.8228], ["Ti", 0.0143, 0.3743, 0.7832], ["Hf", 0.8295, 0.5615, 0.7814], ["Hf", 0.3624, 0.5763, 0.7715], ["N", 0.8095, 0.4754, 0.6979], ["N", 0.8243, 0.168, 0.6415], ["O", 0.6605, 0.6628, 0.9103], ["Ti", 0.5067, 0.6746, 0.8993], ["N", 0.3352, 0.1707, 0.9621], ["O", 0.8663, 0.4101, 0.8013], ["O", 0.3269, 0.6639, 0.6392], ["Ti", 0.1576, 0.5249, 0.9364], ["O", 0.2592, 0.9317, 0.7782], ["O", 0.0313, 0.2643, 0.8099], ["Hf", 0.353, 0.3661, 0.6683], ["O", 0.3485, 0.2161, 0.7413], ["O", 0.1745, 0.8463, 0.6395], ["O", 0.3366, 0.5135, 0.9139], ["Ti", 0.1836, 0.7361, 0.77], ["O", 0.0194, 0.5058, 0.9638], ["Hf", 0.9854, 0.8977, 0.7964], ["Ti", 0.7141, 0.354, 0.831], ["O", 0.3539, 0.0342, 0.6892], ["N", 0.0021, 0.9975, 0.6436], ["O", 0.6869, 0.4109, 0.7494], ["O", 0.1652, 0.1732, 0.9156], ["N", 0.6695, 0.1703, 0.6901], ["O", 0.0936, 0.0211, 0.831], ["Ti", 0.9856, 0.6558, 0.7067], ["O", 0.841, 0.0398, 0.9147], ["N", 0.9962, 0.827, 0.6941], ["O", 0.1689, 0.3227, 0.6402], ["O", 0.8178, 0.999, 0.6864], ["O", 0.6701, 0.8449, 0.6413], ["Ti", 0.511, 0.9177, 0.7314], ["O", 0.9765, 0.4849, 0.6398], ["O", 0.0407, 0.0442, 0.7638], ["O", 0.4812, 0.3194, 0.9134], ["Hf", 0.371, 0.1922, 0.8812], ["N", 0.5072, 0.3395, 0.6904], ["Ti", 0.6423, 0.4828, 0.7132], ["O", 0.6535, 0.3238, 0.965], ["Hf", 0.6243, 0.6841, 0.8226], ["O", 0.6966, 0.6811, 0.7054], ["O", 0.5313, 0.6914, 0.8599], ["O", 0.012, 0.0252, 0.9633], ["Hf", 0.1663, 0.2049, 0.7385], ["O", 0.325, 0.4988, 0.6935], ["Hf", 0.1515, 0.9882, 0.9358], ["Ti", 0.6674, 0.0027, 0.9364], ["O", 0.9709, 0.3251, 0.6891], ["O", 0.3381, 0.1748, 0.6415], ["Hf", 0.993, 0.1732, 0.6672], ["O", 0.1882, 0.8509, 0.9631], ["N", 0.3043, 0.2943, 0.8524], ["O", 0.4949, 0.5, 0.9657], ["O", 0.1625, 0.1792, 0.6928], ["Hf", 0.1628, 0.974, 0.6692], ["Ti", 0.7306, 0.2666, 0.7308], ["Ti", 0.5086, 0.1784, 0.6708], ["O", 0.1945, 0.6789, 0.9149], ["Hf", 0.3484, 0.3558, 0.9396], ["O", 0.8194, 0.6764, 0.6399], ["Ti", 0.3398, 0.8222, 0.9387], ["Ti", 0.6629, 0.7382, 0.7467], ["N", 0.6625, 0.1699, 0.9155], ["O", 0.844, 0.1611, 0.9635], ["O", 0.3229, 0.0204, 0.9096], ["O", 0.1418, 0.6622, 0.6922], ["O", 0.1674, 0.3423, 0.9632], ["O", 0.5405, 0.2784, 0.8559]]}, "structure_after_r2scan": {"lattice_angstrom": [[9.228, 5.328, 0.0], [-9.228, 5.328, 0.0], [0.0, 0.0, 45.362]], "sites_fractional": [["Si", 0.997, 0.4975, 0.6038], ["Si", 0.1654, 0.8312, 0.6034], ["Si", 0.9986, 0.9957, 0.6056], ["Si", 0.1662, 0.3307, 0.6035], ["Si", 0.3314, 0.6648, 0.6033], ["Si", 0.3337, 0.1663, 0.604], ["Si", 0.4989, 0.5, 0.6034], ["Si", 0.6657, 0.8327, 0.6046], ["Si", 0.5019, 0.0009, 0.6039], ["Si", 0.6667, 0.3309, 0.6044], ["Si", 0.8308, 0.6662, 0.6042], ["Si", 0.8313, 0.1647, 0.6034], ["C", 0.1645, 0.6643, 0.5903], ["C", 0.3343, 0.9999, 0.5907], ["C", 0.1659, 0.1638, 0.5907], ["C", 0.3314, 0.4981, 0.5899], ["C", 0.4994, 0.8328, 0.5907], ["C", 0.5003, 0.3326, 0.5907], ["C", 0.6647, 0.6666, 0.5903], ["C", 0.833, 0.998, 0.5906], ["C", 0.6663, 0.166, 0.5895], ["C", 0.8311, 0.4993, 0.5906], ["C", 0.9987, 0.8312, 0.5902], ["C", 0.9999, 0.3318, 0.5904], ["Si", 0.1658, 0.666, 0.5487], ["Si", 0.3338, 0.0003, 0.5488], ["Si", 0.1662, 0.1656, 0.5489], ["Si", 0.3327, 0.4994, 0.5485], ["Si", 0.5003, 0.8335, 0.5488], ["Si", 0.5002, 0.333, 0.5488], ["Si", 0.6663, 0.6669, 0.5487], ["Si", 0.8334, 0.9994, 0.549], ["Si", 0.6666, 0.1665, 0.5484], ["Si", 0.8327, 0.4999, 0.5489], ["Si", 0.9995, 0.8331, 0.5488], ["Si", 0.0, 0.3329, 0.5487], ["C", 0.1667, 0.5, 0.5349], ["C", 0.3333, 0.8333, 0.5349], ["C", 0.1667, 1.0, 0.5349], ["C", 0.3333, 0.3333, 0.5349], ["C", 0.5, 0.6667, 0.5349], ["C", 0.5, 0.1667, 0.5349], ["C", 0.6667, 0.5, 0.5349], ["C", 0.8333, 0.8333, 0.5349], ["C", 0.6667, 1.0, 0.5349], ["C", 0.8333, 0.3333, 0.5349], ["C", 0.0, 0.6667, 0.5349], ["C", 0.0, 0.1667, 0.5349], ["Si", 0.1667, 0.5, 0.4931], ["Si", 0.3333, 0.8333, 0.4931], ["Si", 0.1667, 1.0, 0.4931], ["Si", 0.3333, 0.3333, 0.4931], ["Si", 0.5, 0.6667, 0.4931], ["Si", 0.5, 0.1667, 0.4931], ["Si", 0.6667, 0.5, 0.4931], ["Si", 0.8333, 0.8333, 0.4931], ["Si", 0.6667, 1.0, 0.4931], ["Si", 0.8333, 0.3333, 0.4931], ["Si", 0.0, 0.6667, 0.4931], ["Si", 0.0, 0.1667, 0.4931], ["C", 0.1667, 0.6667, 0.4792], ["C", 0.3333, 0.0, 0.4792], ["C", 0.1667, 0.1667, 0.4792], ["C", 0.3333, 0.5, 0.4792], ["C", 0.5, 0.8333, 0.4792], ["C", 0.5, 0.3333, 0.4792], ["C", 0.6667, 0.6667, 0.4792], ["C", 0.8333, 0.0, 0.4792], ["C", 0.6667, 0.1667, 0.4792], ["C", 0.8333, 0.5, 0.4792], ["C", 0.0, 0.8333, 0.4792], ["C", 0.0, 0.3333, 0.4792], ["Si", 0.1667, 0.6667, 0.4376], ["Si", 0.3333, 0.0, 0.4376], ["Si", 0.1667, 0.1667, 0.4376], ["Si", 0.3333, 0.5, 0.4376], ["Si", 0.5, 0.8333, 0.4376], ["Si", 0.5, 0.3333, 0.4376], ["Si", 0.6667, 0.6667, 0.4376], ["Si", 0.8333, 0.0, 0.4376], ["Si", 0.6667, 0.1667, 0.4376], ["Si", 0.8333, 0.5, 0.4376], ["Si", 0.0, 0.8333, 0.4376], ["Si", 0.0, 0.3333, 0.4376], ["C", 1.0, 0.5, 0.4238], ["C", 0.1667, 0.8333, 0.4238], ["C", 0.0, 0.0, 0.4238], ["C", 0.1667, 0.3333, 0.4238], ["C", 0.3333, 0.6667, 0.4238], ["C", 0.3333, 0.1667, 0.4238], ["C", 0.5, 0.5, 0.4238], ["C", 0.6667, 0.8333, 0.4238], ["C", 0.5, 1.0, 0.4238], ["C", 0.6667, 0.3333, 0.4238], ["C", 0.8333, 0.6667, 0.4238], ["C", 0.8333, 0.1667, 0.4238], ["Si", 1.0, 0.5, 0.3821], ["Si", 0.1667, 0.8333, 0.3821], ["Si", 0.0, 0.0, 0.3821], ["Si", 0.1667, 0.3333, 0.3821], ["Si", 0.3333, 0.6667, 0.3821], ["Si", 0.3333, 0.1667, 0.3821], ["Si", 0.5, 0.5, 0.3821], ["Si", 0.6667, 0.8333, 0.3821], ["Si", 0.5, 1.0, 0.3821], ["Si", 0.6667, 0.3333, 0.3821], ["Si", 0.8333, 0.6667, 0.3821], ["Si", 0.8333, 0.1667, 0.3821], ["C", 0.1667, 0.6667, 0.3682], ["C", 0.3333, 0.0, 0.3682], ["C", 0.1667, 0.1667, 0.3682], ["C", 0.3333, 0.5, 0.3682], ["C", 0.5, 0.8333, 0.3682], ["C", 0.5, 0.3333, 0.3682], ["C", 0.6667, 0.6667, 0.3682], ["C", 0.8333, 0.0, 0.3682], ["C", 0.6667, 0.1667, 0.3682], ["C", 0.8333, 0.5, 0.3682], ["C", 0.0, 0.8333, 0.3682], ["C", 0.0, 0.3333, 0.3682], ["H", 0.1667, 0.6667, 0.3446], ["H", 0.3333, 0.0, 0.3446], ["H", 0.1667, 0.1667, 0.3446], ["H", 0.3333, 0.5, 0.3446], ["H", 0.5, 0.8333, 0.3446], ["H", 0.5, 0.3333, 0.3446], ["H", 0.6667, 0.6667, 0.3446], ["H", 0.8333, 0.0, 0.3446], ["H", 0.6667, 0.1667, 0.3446], ["H", 0.8333, 0.5, 0.3446], ["H", 0.0, 0.8333, 0.3446], ["H", 0.0, 0.3333, 0.3446], ["Si", 0.0018, 0.5011, 1.0], ["Si", 0.17, 0.8348, 0.0004], ["Si", 0.0001, 0.0032, 0.0004], ["Si", 0.1675, 0.3354, 0.0004], ["Si", 0.3328, 0.6678, 0.0003], ["Si", 0.3348, 0.1671, 0.9995], ["Si", 0.5, 0.4997, 0.0006], ["Si", 0.6668, 0.8369, 0.9994], ["Si", 0.5003, 0.9995, 1.0], ["Si", 0.6661, 0.3331, 0.0013], ["Si", 0.8326, 0.6662, 0.9996], ["Si", 0.8347, 0.1659, 0.0002], ["C", 0.1662, 0.6677, 0.0142], ["C", 0.3348, 0.0009, 0.0141], ["C", 0.1678, 0.1688, 0.0137], ["C", 0.3333, 0.5012, 0.0139], ["C", 0.4998, 0.8334, 0.0139], ["C", 0.5003, 0.3338, 0.0146], ["C", 0.6671, 0.6689, 0.0129], ["C", 0.834, 0.0003, 0.0142], ["C", 0.6682, 0.1662, 0.0138], ["C", 0.8345, 0.5006, 0.0134], ["C", 0.0011, 0.8348, 0.0127], ["C", 0.0003, 0.3336, 0.0136], ["Si", 0.1666, 0.6669, 0.0556], ["Si", 0.3338, 0.0002, 0.0555], ["Si", 0.1671, 0.1672, 0.0554], ["Si", 0.3331, 0.5001, 0.0555], ["Si", 0.4998, 0.8333, 0.0554], ["Si", 0.4996, 0.333, 0.0557], ["Si", 0.6667, 0.6672, 0.0551], ["Si", 0.8333, 0.9999, 0.0556], ["Si", 0.6668, 0.1661, 0.0555], ["Si", 0.8336, 0.5001, 0.0553], ["Si", 0.0002, 0.8336, 0.0551], ["Si", 0.9999, 0.3331, 0.0554], ["C", 0.1667, 0.5, 0.0693], ["C", 0.3333, 0.8333, 0.0693], ["C", 0.1667, 1.0, 0.0693], ["C", 0.3333, 0.3333, 0.0693], ["C", 0.5, 0.6667, 0.0693], ["C", 0.5, 0.1667, 0.0693], ["C", 0.6667, 0.5, 0.0693], ["C", 0.8333, 0.8333, 0.0693], ["C", 0.6667, 1.0, 0.0693], ["C", 0.8333, 0.3333, 0.0693], ["C", 0.0, 0.6667, 0.0693], ["C", 0.0, 0.1667, 0.0693], ["Si", 0.1667, 0.5, 0.111], ["Si", 0.3333, 0.8333, 0.111], ["Si", 0.1667, 1.0, 0.111], ["Si", 0.3333, 0.3333, 0.111], ["Si", 0.5, 0.6667, 0.111], ["Si", 0.5, 0.1667, 0.111], ["Si", 0.6667, 0.5, 0.111], ["Si", 0.8333, 0.8333, 0.111], ["Si", 0.6667, 1.0, 0.111], ["Si", 0.8333, 0.3333, 0.111], ["Si", 0.0, 0.6667, 0.111], ["Si", 0.0, 0.1667, 0.111], ["C", 0.1667, 0.6667, 0.1249], ["C", 0.3333, 0.0, 0.1249], ["C", 0.1667, 0.1667, 0.1249], ["C", 0.3333, 0.5, 0.1249], ["C", 0.5, 0.8333, 0.1249], ["C", 0.5, 0.3333, 0.1249], ["C", 0.6667, 0.6667, 0.1249], ["C", 0.8333, 0.0, 0.1249], ["C", 0.6667, 0.1667, 0.1249], ["C", 0.8333, 0.5, 0.1249], ["C", 0.0, 0.8333, 0.1249], ["C", 0.0, 0.3333, 0.1249], ["Si", 0.1667, 0.6667, 0.1665], ["Si", 0.3333, 0.0, 0.1665], ["Si", 0.1667, 0.1667, 0.1665], ["Si", 0.3333, 0.5, 0.1665], ["Si", 0.5, 0.8333, 0.1665], ["Si", 0.5, 0.3333, 0.1665], ["Si", 0.6667, 0.6667, 0.1665], ["Si", 0.8333, 0.0, 0.1665], ["Si", 0.6667, 0.1667, 0.1665], ["Si", 0.8333, 0.5, 0.1665], ["Si", 0.0, 0.8333, 0.1665], ["Si", 0.0, 0.3333, 0.1665], ["C", 1.0, 0.5, 0.1803], ["C", 0.1667, 0.8333, 0.1803], ["C", 0.0, 0.0, 0.1803], ["C", 0.1667, 0.3333, 0.1803], ["C", 0.3333, 0.6667, 0.1803], ["C", 0.3333, 0.1667, 0.1803], ["C", 0.5, 0.5, 0.1803], ["C", 0.6667, 0.8333, 0.1803], ["C", 0.5, 1.0, 0.1803], ["C", 0.6667, 0.3333, 0.1803], ["C", 0.8333, 0.6667, 0.1803], ["C", 0.8333, 0.1667, 0.1803], ["Si", 1.0, 0.5, 0.222], ["Si", 0.1667, 0.8333, 0.222], ["Si", 0.0, 0.0, 0.222], ["Si", 0.1667, 0.3333, 0.222], ["Si", 0.3333, 0.6667, 0.222], ["Si", 0.3333, 0.1667, 0.222], ["Si", 0.5, 0.5, 0.222], ["Si", 0.6667, 0.8333, 0.222], ["Si", 0.5, 1.0, 0.222], ["Si", 0.6667, 0.3333, 0.222], ["Si", 0.8333, 0.6667, 0.222], ["Si", 0.8333, 0.1667, 0.222], ["C", 0.1667, 0.6667, 0.2359], ["C", 0.3333, 0.0, 0.2359], ["C", 0.1667, 0.1667, 0.2359], ["C", 0.3333, 0.5, 0.2359], ["C", 0.5, 0.8333, 0.2359], ["C", 0.5, 0.3333, 0.2359], ["C", 0.6667, 0.6667, 0.2359], ["C", 0.8333, 0.0, 0.2359], ["C", 0.6667, 0.1667, 0.2359], ["C", 0.8333, 0.5, 0.2359], ["C", 0.0, 0.8333, 0.2359], ["C", 0.0, 0.3333, 0.2359], ["H", 0.1667, 0.6667, 0.2595], ["H", 0.3333, 0.0, 0.2595], ["H", 0.1667, 0.1667, 0.2595], ["H", 0.3333, 0.5, 0.2595], ["H", 0.5, 0.8333, 0.2595], ["H", 0.5, 0.3333, 0.2595], ["H", 0.6667, 0.6667, 0.2595], ["H", 0.8333, 0.0, 0.2595], ["H", 0.6667, 0.1667, 0.2595], ["H", 0.8333, 0.5, 0.2595], ["H", 0.0, 0.8333, 0.2595], ["H", 0.0, 0.3333, 0.2595], ["Ti", 0.162, 0.1501, 0.8246], ["O", 0.5657, 0.6959, 0.7851], ["O", 0.6667, 0.3164, 0.6406], ["O", 0.5048, 0.8472, 0.6932], ["Ti", 0.9838, 0.1629, 0.9348], ["O", 0.4872, 0.495, 0.6392], ["O", 0.8181, 0.6842, 0.7647], ["O", 0.4254, 0.4501, 0.8076], ["Ti", 0.822, 0.6527, 0.9241], ["Ti", 0.6713, 0.0117, 0.6653], ["Ti", 0.5263, 0.1775, 0.9423], ["O", 0.1688, 0.5145, 0.7886], ["O", 0.3011, 0.1738, 0.797], ["Hf", 0.4037, 0.0746, 0.7709], ["Hf", 0.3241, 0.6666, 0.6808], ["O", 0.0153, 0.6, 0.7461], ["N", 0.3478, 0.7012, 0.7491], ["O", 0.981, 0.8174, 0.9144], ["Ti", 0.8494, 0.3586, 0.6668], ["O", 0.8201, 0.7929, 0.819], ["O", 0.683, 0.8725, 0.7406], ["O", 0.6675, 0.8605, 0.9637], ["O", 0.5148, 0.5107, 0.7441], ["O", 0.5497, 0.195, 0.8016], ["Hf", 0.8202, 0.8064, 0.6704], ["O", 0.8248, 0.4922, 0.9102], ["O", 0.8881, 0.2278, 0.7508], ["O", 0.5071, 0.8352, 0.914], ["O", 0.0014, 0.335, 0.9168], ["N", 0.5018, 0.0001, 0.9612], ["O", 0.8292, 0.66, 0.9638], ["O", 0.1852, 0.3225, 0.7579], ["Ti", 0.8266, 0.3268, 0.9019], ["O", 0.0104, 0.6597, 0.7998], ["N", 0.3162, 0.6703, 0.9623], ["N", 0.6877, 0.467, 0.8183], ["O", 0.5191, 0.0124, 0.6406], ["N", 0.5578, 0.0536, 0.7473], ["O", 0.8291, 0.3224, 0.8618], ["Ti", 0.4608, 0.3009, 0.8208], ["Ti", 0.0142, 0.3149, 0.7823], ["Hf", 0.8314, 0.5091, 0.7793], ["Hf", 0.3646, 0.5224, 0.7702], ["N", 0.824, 0.4939, 0.6929], ["N", 0.8263, 0.1621, 0.6416], ["O", 0.6561, 0.654, 0.9116], ["Ti", 0.5057, 0.6659, 0.8984], ["N", 0.3344, 0.1643, 0.9616], ["O", 0.8615, 0.3524, 0.7992], ["O", 0.3304, 0.663, 0.639], ["Ti", 0.1565, 0.5193, 0.9377], ["O", 0.2425, 0.8756, 0.7792], ["O", 0.0306, 0.2088, 0.8102], ["Hf", 0.3525, 0.3604, 0.6681], ["O", 0.337, 0.1557, 0.7404], ["O", 0.1699, 0.8384, 0.6391], ["O", 0.3376, 0.5071, 0.9128], ["Ti", 0.1789, 0.6804, 0.77], ["O", 0.0172, 0.5019, 0.964], ["Hf", 0.9952, 0.8411, 0.7968], ["Ti", 0.7219, 0.3123, 0.8299], ["O", 0.3555, 0.0253, 0.6876], ["N", 0.9999, 0.9922, 0.6439], ["O", 0.7008, 0.3685, 0.7453], ["O", 0.1535, 0.1628, 0.9174], ["N", 0.6715, 0.1663, 0.6903], ["O", 0.0977, 0.9658, 0.8315], ["Ti", 0.9935, 0.6594, 0.7063], ["O", 0.8355, 0.0338, 0.9147], ["N", 0.0003, 0.8337, 0.6958], ["O", 0.1675, 0.3184, 0.6404], ["O", 0.8187, 0.996, 0.687], ["O", 0.6703, 0.842, 0.6415], ["Ti", 0.5151, 0.8694, 0.7341], ["O", 0.9814, 0.4827, 0.6396], ["O", 0.0367, 0.9876, 0.7652], ["O", 0.4757, 0.3012, 0.9119], ["Hf", 0.3905, 0.1575, 0.8811], ["N", 0.5067, 0.3303, 0.6895], ["Ti", 0.6509, 0.4634, 0.7115], ["O", 0.6555, 0.3207, 0.9653], ["Hf", 0.6229, 0.6378, 0.8227], ["O", 0.6975, 0.6649, 0.7059], ["O", 0.5327, 0.6643, 0.8589], ["O", 0.0065, 0.016, 0.9638], ["Hf", 0.1547, 0.1437, 0.7379], ["O", 0.3283, 0.4949, 0.6934], ["Hf", 0.1451, 0.9799, 0.9363], ["Ti", 0.6635, 0.9915, 0.9364], ["O", 0.9713, 0.3236, 0.6891], ["O", 0.337, 0.1696, 0.6413], ["Hf", 0.9944, 0.1705, 0.6678], ["O", 0.1838, 0.8449, 0.9636], ["N", 0.3108, 0.2436, 0.8518], ["O", 0.4867, 0.487, 0.965], ["O", 0.1645, 0.1684, 0.6924], ["Hf", 0.1647, 0.9694, 0.6682], ["Ti", 0.7245, 0.2114, 0.732], ["Ti", 0.5098, 0.17, 0.6703], ["O", 0.1924, 0.6708, 0.915], ["Hf", 0.3458, 0.3457, 0.9376], ["O", 0.8209, 0.6758, 0.6399], ["Ti", 0.335, 0.8168, 0.9378], ["Ti", 0.672, 0.7015, 0.7474], ["N", 0.6553, 0.1629, 0.915], ["O", 0.8394, 0.1557, 0.9637], ["O", 0.3152, 0.9932, 0.9114], ["O", 0.1549, 0.6765, 0.6919], ["O", 0.1683, 0.3402, 0.9629], ["O", 0.5481, 0.2256, 0.8538]]}, "definitions": "The barrier for holes is the channel's valence edge less the insulator's, and that for electrons is the insulator's conduction edge less the channel's. By our own rule, the glass's valence edge passes over one filled level for every 20 anions, which in oxides usually puts it 0.2 to 0.7 eV under the highest, and with nitrogen can put it further. Its conduction edge passes over up to as many empty levels that are spread over fewer than ten atoms.", "run_times": ["r²SCAN and HSE06 on the channel's crystal (8 atoms): 8 s on 16 vCPUs (Intel Xeon).", "melt, quench and vibrations of the glass with PET-MAD, 6 runs (104 atoms): 2,111 to 2,262 s each on 4 vCPUs (AMD EPYC).", "r²SCAN relaxation of the glass in the DFT code, 6 runs (104 atoms): 177 to 877 s each on 16 vCPUs (AMD EPYC, Intel Xeon).", "levels of the glass in the DFT code, once with HSE06 and twice with dielectric-dependent PBE0, 6 runs (104 atoms): 385 to 1,168 s each on 16 vCPUs (AMD EPYC, Intel Xeon).", "melt and quench of the insulator on the channel with PET-MAD, 10 runs (278 atoms): 1,359 to 2,768 s each on 16 vCPUs (AMD EPYC).", "r²SCAN relaxation of the stack in the DFT code, 10 runs (374 atoms): 246 to 923 s each on 16 vCPUs (AMD EPYC, Intel Xeon)."]}